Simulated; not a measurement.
{"formula": "BaSn(AsO4)2", "space_group": "P-3", "property": "band gap under pressure", "method": {"name": "r²SCAN, from cells of slightly less and more volume with the shape and atoms relaxed, at 0 K", "program": "dft", "known_error": "In our tests of r²SCAN on nine mostly stiff crystals without moments, the gap's dE/d ln V was on average 1.0 eV from the measured one and its dE/dP 7 meV per GPa, though a soft crystal's error per GPa can be many times that."}, "notes": ["The slopes leave out spin–orbit coupling, which can change them.", "The remaining notes are on the crystal's structure and ground state.", "The gap in r²SCAN is typically 20 to 30% too narrow, by our tests."], "caution": "Some of these results are doubtful; see the notes after them.", "structure": {"cell": {"a": 5.073, "c": 7.927}, "sites": [["Ba", "1a", 0, 0, 0], ["Sn", "1b", 0, 0, 0.5], ["As", "2d", "1/3", "2/3", 0.274], ["O", "2d", "1/3", "2/3", 0.0647], ["O", "6g", 0.0359, 0.3307, 0.3392]], "relaxed_in": "r²SCAN", "starting_structure": "a calculated one from the Alexandria database"}, "values": {"gap_slope_with_pressure_meV_per_GPa": 26.4, "gap_slope_with_log_volume_eV": -1.24, "least_direct_gap_slope_with_log_volume_eV": -0.7, "hydrostatic_bulk_modulus_GPa": 46.9}, "ground_state": {"method": "r²SCAN", "program": "dft", "energy_above_hull_meV_per_atom": 14, "band_gap_eV": 3.64, "band_gap_with_spin_orbit_eV": 3.62, "magnetic_order": "none"}, "notes_on_the_results": {"notes": ["With 2% less and more volume (steps of 0.02 in ln V), and the shape and atoms relaxed, the pressure changes by +0.99 and −0.89 GPa, which is a bulk modulus of 46.9 GPa. Each 1% of volume changes a by 0.30% and c by 0.40%.", "The r²SCAN gap changes by +24 meV when squeezed and by −25 meV when stretched, so dE/d ln V is −1.24 eV and dE/dP is 26.4 meV per GPa.", "The least direct gap changes by +14 meV when squeezed and by −14 meV when stretched, so its dE/d ln V is −0.70 eV and its dE/dP is 14.9 meV per GPa.", "A slope of under 1 eV in the volume is within the method's error, so even its sign is unsure.", "The remaining notes are on the crystal's structure and ground state.", "The crystal lies 14 meV per atom above another structure of this formula, one from OQMD in space group C2/m."]}, "run_times": {"this_property": ["r²SCAN relaxation in a fixed cell, 5 runs (12 atoms, 288 k-points): from 8 s (1 step) to 18 s (5 steps) on 16 vCPUs (AMD EPYC), summing to 63 s.", "r²SCAN single point with band energies, 3 runs (12 atoms, 75 k-points, bands at 48 k-points): 11 to 12 s each on 4 vCPUs (AMD EPYC), summing to 34 s.", "Together these used 19 vCPU-minutes."]}}